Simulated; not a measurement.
{"formula": "Ba2BiAlO6", "space_group": "R-3m", "property": "relaxed structure and formation energy", "method": {"name": "r²SCAN", "program": "dft", "known_error": "On oxides and halides in our tests, it missed measured formation enthalpies by 0.07 eV per atom and volumes by 1% on average. Its competing phases and elements may have used any of our builds. Put on one zero, their energies agreed within 0.13 meV per atom in nine of ten, but about one magnetic run in fifty ended in another state."}, "notes": ["A learned potential took the relaxation's first steps, and DFT finished it. No distortion of lower symmetry was looked for, except any that an order of spins or orbitals brings, so the crystal may be unstable against one.", "The values with spin–orbit coupling rest on a further run, with no atom moved. All the others leave it out. In our tests on four compounds of Pb, formation energies lay 0.12 eV per atom below measured enthalpies on average without the coupling, and 0.03 below with it.", "The hull is built from a list of measured and predicted phases of these elements, in the same method. Most of those were relaxed by a learned potential and then loosely by DFT, which in a few left the potential's cell as it was.", "Without spin–orbit coupling, which lowers free atoms of Tl, Pb, Bi and Po, the cohesive energy is too high.", "A label such as Ba1 counts that element's sites, in the structure's order.", "The formation energy is relative to bcc Ba, rhombohedral Bi, fcc Al and O₂ molecules.", "Our list of phases has no other structure of this formula, so none was compared.", "The gap in r²SCAN is typically 20 to 30% too narrow, by our tests."], "structure": {"cell": {"a": 5.834, "c": 28.952}, "sites": [["Ba", "6c", 0, 0, 0.1318], ["Ba", "6c", 0, 0, 0.284], ["Bi", "6c", 0, 0, 0.4074], ["Al", "3a", 0, 0, 0], ["Al", "3b", 0, 0, 0.5], ["O", "18h", 0.1511, 0.8489, 0.4588], ["O", "18h", 0.1567, 0.8433, 0.0385]], "relaxed_in": "r²SCAN", "before_relaxation": {"source": "a calculated one from the Alexandria database", "space_group": "R-3m", "cell": {"a": 5.919, "c": 29.367}, "sites": [["Ba", "6c", 0, 0, 0.1312], ["Ba", "6c", 0, 0, 0.2838], ["Bi", "6c", 0, 0, 0.4075], ["Al", "3a", 0, 0, 0], ["Al", "3b", 0, 0, 0.5], ["O", "18h", 0.1513, 0.8487, 0.4591], ["O", "18h", 0.1551, 0.8449, 0.0387]]}}, "values": {"formation_energy_eV_per_atom": -2.42, "energy_above_hull_meV_per_atom": 54, "cohesive_energy_eV_per_atom": 5.12, "band_gap_eV": 1.37, "gap_is_direct": true, "least_direct_gap_eV": 1.37, "density_g_per_cm3": 7.08, "volume_Å3_per_atom": 14.22, "magnetic_order": "none", "formation_energy_with_spin_orbit_eV_per_atom": -2.375, "band_gap_with_spin_orbit_eV": 1.4, "least_direct_gap_with_spin_orbit_eV": 1.4, "dimensions_of_bonding": 3, "is_polar": false, "nearest_neighbours_Å": {"Al–O": 1.94, "Bi–O": 2.06, "Ba–O": 2.87}, "neighbours": {"Ba1 and Ba2": "12 O at 2.87 to 3.13 Å", "Bi": "6 O (3 at 2.06 and 3 at 2.13 Å) [BiO₆ octahedron, angles 77 to 97°]", "Al1 and Al2": "6 O at 1.94 Å [AlO₆ octahedron, angles 86 to 94°]", "O1 and O2": "1 Al at 1.94 Å, 1 Bi at 2.06 to 2.13 Å (Al–O–Bi 82 to 175°) and 4 Ba at 2.87 to 3.13 Å"}, "shortest_distances_of_other_pairs_Å": {"Bi–Al": 2.68, "Ba–Bi": 3.44, "Ba–Al": 3.52, "Ba–Ba": 3.93}, "lowest_mixture_of_other_formulas": [{"formula": "Ba4Bi2O9", "space_group": "P-1", "share_of_atoms": 0.375, "formation_energy_eV_per_atom": -2.152, "structure_is_by_analogy": true}, {"formula": "BaAl2O4", "space_group": "P6_3", "share_of_atoms": 0.35, "formation_energy_eV_per_atom": -3.326, "structure_is_from": "the Materials Project"}, {"formula": "Ba2Bi2O7", "space_group": "Imma", "share_of_atoms": 0.275, "formation_energy_eV_per_atom": -1.831, "structure_is_by_analogy": true}], "energy_above_that_mixture_meV_per_atom": 54}, "notes_on_the_results": {"notes": ["Through its 12 O, Ba1 shares faces with 7 Ba, 3 Bi and 4 Al, and corners with 9 Ba and 3 Bi. Through its 12 O, Ba2 shares faces with 7 Ba, 4 Bi and 3 Al, and corners with 9 Ba and 3 Al. Through its 6 O, Bi shares faces with 7 Ba and 1 Al, and corners with 3 Ba and 3 Al. Through its 6 O, Al1 shares faces with 8 Ba, and corners with 6 Bi. Through its 6 O, Al2 shares faces with 6 Ba and 2 Bi, and corners with 6 Ba.", "No moments survive from a start with parallel spins.", "The band gap is direct, at Γ."]}, "run_times": {"relaxation_and_ground_state": ["The learned potential PET-MAD, first guess at the structure, which DFT may not use (20 atoms): 12 s on 4 vCPUs (Intel Xeon).", "r²SCAN single point, 3 runs (20 atoms): from 8 s (25 k-points) to 19 s (196 k-points) on 4 vCPUs, summing to 40 s.", "r²SCAN relaxation (20 atoms, 32 k-points, 5 steps): 20 s on 4 vCPUs (Intel Xeon).", "r²SCAN single point with band energies (20 atoms, 32 k-points, bands at 39 k-points): 12 s on 16 vCPUs (AMD EPYC).", "r²SCAN single point with band energies (20 atoms, 32 k-points, bands at 3 k-points): 10 s on 4 vCPUs (Intel Xeon).", "r²SCAN+SOC single point with band energies (20 atoms, 25 k-points, bands at 6 k-points): 9 s on 16 vCPUs (AMD EPYC).", "Together these used 11 vCPU-minutes."]}}